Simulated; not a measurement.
{"property": "core-level binding energies and their shifts (XPS)", "surface": "bare Rh(111)", "species": "What this step leaves on the surface.", "step": "Further dissociation, on bare Rh(111): first TiCl₄ dissociates at its bond to Cl; and in this step the fragment gives Cl to the face", "equation": "TiCl₃* → TiCl₂* + Cl*", "notation": "A star marks what is bound to the surface.", "molecules": ["TiCl₄, titanium tetrachloride"], "structure_from": "r²SCAN+rVV10 in our DFT code relaxed it, after a search with a learned potential. In that functional the step's energy is -0.14 eV, where a negative one is downhill. That doesn't show that the step occurs, and the product may have lower forms.", "series": ["Core levels after a step on several surfaces: first TiCl₄ dissociates at its bond to Cl; and in this step the fragment gives Cl to the face, changing the surface", "Core levels after a step on bare Rh(111): first TiL₄ dissociates at its bond to L; and in this step the fragment gives L to the face, changing the ligand L", "Core levels after a step on bare Rh(111): TiCl₄ loses one Cl after another, the first as it arrives from the gas, changing the number of ligands already lost"], "slab": "The slab was cut from the bulk crystal, with 4 atomic layers. The lowest 2 are held at the bulk's places. Here its cell has 64 Rh, Ti and 4 Cl in all, on 0.99 nm², which makes 1.01 of the added species per nm².", "definition": "A binding energy is the energy that takes one electron out of that atom's core shell, with the other electrons relaxed and the nuclei held, as in the main line of an X-ray photoelectron spectrum (XPS). It counts from the Fermi level. For a shift from a gas, the clean face's work function is added. A shift is this line less the other, so that a positive one is a higher binding energy. Its initial-state part is the change in the depth of the shell's Kohn–Sham level without a hole, and its final-state part is the rest, which is negative where the hole is better screened. Satellites, multiplets and vibrations are left out.", "method": "Plane-wave PAW DFT in VASP 6.6.1, in r²SCAN, RPBE and PBEsol, all on that one structure, with a cutoff of 450 eV, real-space projectors, Gaussian smearing of 0.15 eV, a Γ-centred 3×3 mesh, and the Coulomb kernel cut off across the vacuum. The PAW files are Rh, Ti_sv and Cl_GW. Each energy is the difference of two self-consistent total energies, with and without the hole (ΔSCF). The hole is spherical and has no spin, and the rest of the core is frozen. The runs have no spin. The electron goes to the Fermi level. Our own classical correction, for a charge and its mirror image with the calculated dipole, takes out the repulsion of the hole's periodic images. Charges are Bader's, from critic2, and count the hole's own. They're only a rough guide to a shift, since a hole makes its atom's basin swell, and the border between two atoms of one element moves easily. So a species' gain of Bader electrons overstates what the hole draws from the slab, most of all where its atom is bonded to the surface. A bond here is a distance within about 0.4 Å of the sum of two covalent radii.", "scale": "The calculation gives only differences, so each functional is made to match one measured line of each element, which no shift depends on: Ti 2p3/2 at 453.8 eV from the Fermi level in titanium (as given by the X-Ray Data Booklet); Cl 2p3/2 at 207.39 eV in HCl gas (as given by Beach, 1985); Rh 3d5/2 at 307.2 eV from the Fermi level in rhodium (as given by the X-Ray Data Booklet).", "known_errors": "Our lab check was on faces of metals, clean and with atoms or small molecules. r²SCAN missed 19 measured shifts of the substrate's own top atoms by 0.07 eV on average, or 20% of their mean size (RPBE by 0.06 eV and PBEsol by 0.06 eV), and by 0.1 at most, and had the right sign in 15 of the 15 of 0.2 eV or more. It missed 34 binding energies by 0.20 eV on average, or 0.05% (RPBE by 0.26 eV and PBEsol by 0.27 eV), and by 0.7 at most. In a change of those from one species or surface to another it missed by 0.29 eV, or 23% of the changes' mean size. That met our own marks. It had no case like this one, with such a species on this sort of substrate, so these values' errors may be larger. A transition metal's own line in a compound is less sure: r²SCAN missed 6 measured shifts of Ti, Cr, Fe and Co between gases by 0.45 eV on average, or 18% (HSE06 by 0.30 eV). The scale of Ti is set in a metallic crystal, and carries over to other materials less well. On such scales r²SCAN's binding energies of gases were off from measurements by -0.1 to +0.1 eV for Sn, -1.2 to -0.3 eV for Ti, -1.1 to -0.3 eV for Cr, +0.3 to +0.4 eV for Fe and +0.2 to +0.9 eV for Co (at most 0.3%), and no other element was tested. A distance between such a line and another element's has that error too, and shifts between like compounds should be surer. On the molecules by which we chose the PAW files, r²SCAN's shifts differed on average from those of all-electron PySCF, whose whole core relaxes, by 0.09 eV for Ti (3%; 3 molecules; 0.10 eV in the final-state part alone) and 0.09 eV for Cl (3%; 7 molecules; 0.03 eV in the final-state part alone). No all-electron calculation has tested the frozen core of Rh. In tests on Al, Cu or Ru, a line moved by 0.02 eV on average and 0.07 at most with the holes twice as far apart, at the same coverage (6 holes, in PBEsol); by 0.01 eV on average and 0.02 at most with a finer k-mesh (6 holes, in PBEsol); by 0.04 eV on average and 0.14 at most with a cutoff of 600 eV and exact projectors (6 holes, in r²SCAN). At the top of a tall species the holes' distance moved one by 0.11 eV. No thicker slab of a metal was tested. No shift of a surface species from a free molecule was checked against measurements, and such a one also has the error of the face's vacuum level. The lines are for this coverage, and include the field of the species in the other cells. In three PBEsol tests outside metals, a quarter of the coverage moved a line by 0.14 to 0.37 eV, or 14 to 27% of the species' change to the vacuum level. A line also depends on its structure: bonds 0.02 Å shorter moved one molecule's Hf 4f by 0.22 eV.", "substrate": {"about": "Its own lines are of a hole in a supercell of 64 atoms of the bulk crystal, at the slab's calculated lattice. The scales' crystals have lattices of their own, so even a pure metal's line can differ a little from the one that sets its scale.", "binding_energy_eV": {"Rh 3d5/2": {"r²SCAN": 307.22, "RPBE": 307.22, "PBEsol": 307.22}}, "clean_face's_work_function_eV": {"r²SCAN": 5.14, "RPBE": 4.97, "PBEsol": 5.29}, "work_function_with_the_species_in_r²SCAN_eV": 4.95}, "lines": [{"line": "Ti 2p3/2", "atom": "Ti1", "which_is": "Ti in Cl2Ti, bonded to 2 Cl, and to 4 Rh of the surface", "atoms_like_it_with_itself": 1, "bond_lengths_ang": {"Cl": [2.32, 2.32], "surface Rh": [2.28, 2.28, 2.89, 2.97]}, "height_over_the_clean_face's_outermost_heavy_atom_ang": 1.8, "doubt": "So cases with and without spin compare poorly.", "binding_energy_eV": {"RPBE": 454.49, "PBEsol": 454.47}, "shifts": [{"from": "free TiCl4's Ti bonded to 4 Cl", "eV": {"RPBE": -5.13, "PBEsol": -4.79}, "initial-state_part_in_r²SCAN_eV": -1.9, "final-state_part_in_r²SCAN_eV": -3.38}], "in_r²SCAN": {"bader_charge_without_and_with_the_hole_e": [1.55, 1.22], "species'_gain_of_bader_electrons_with_the_hole": 1.24, "correction_for_the_hole's_images_already_included_eV": -0.01}}, {"line": "Cl 2p3/2", "atom": "Cl2", "which_is": "Cl, bonded to 3 Rh of the surface", "atoms_like_it_with_itself": 2, "bond_lengths_ang": {"surface Rh": [2.42, 2.44, 2.45]}, "height_over_the_clean_face's_outermost_heavy_atom_ang": 1.9, "binding_energy_eV": {"r²SCAN": 198.57, "RPBE": 198.65, "PBEsol": 198.7}, "shifts": [{"from": "free TiCl4's Cl bonded to Ti", "eV": {"r²SCAN": -2.32, "RPBE": -2.3, "PBEsol": -2.05}, "initial-state_part_in_r²SCAN_eV": 0.68, "final-state_part_in_r²SCAN_eV": -3.0}], "in_r²SCAN": {"bader_charge_without_and_with_the_hole_e": [-0.41, -0.01], "species'_gain_of_bader_electrons_with_the_hole": 0.66, "correction_for_the_hole's_images_already_included_eV": 0.0}}, {"line": "Cl 2p3/2", "atom": "Cl3", "which_is": "Cl in Cl2Ti, bonded to Ti, and to Rh of the surface", "atoms_like_it_with_itself": 2, "bond_lengths_ang": {"Ti": [2.32], "surface Rh": [2.53]}, "height_over_the_clean_face's_outermost_heavy_atom_ang": 2.6, "binding_energy_eV": {"r²SCAN": 198.45, "RPBE": 198.46, "PBEsol": 198.45}, "shifts": [{"from": "free TiCl4's Cl bonded to Ti", "eV": {"r²SCAN": -2.44, "RPBE": -2.49, "PBEsol": -2.29}, "initial-state_part_in_r²SCAN_eV": -0.03, "final-state_part_in_r²SCAN_eV": -2.41}], "in_r²SCAN": {"bader_charge_without_and_with_the_hole_e": [-0.59, -0.03], "species'_gain_of_bader_electrons_with_the_hole": 0.64, "correction_for_the_hole's_images_already_included_eV": -0.01}}, {"line": "Rh 3d5/2", "atom": "Rh4", "which_is": "surface Rh bonded to 9 Rh, and to Cl and Ti of the species", "atoms_like_it_with_itself": 2, "bond_lengths_ang": {"Rh": "2.64 to 2.74", "species Cl": [2.53], "species Ti": [2.97]}, "height_over_the_clean_face's_outermost_heavy_atom_ang": 0.1, "binding_energy_eV": {"r²SCAN": 306.94, "RPBE": 306.93, "PBEsol": 306.94}, "shifts": [{"from": "the substrate's own line", "eV": {"r²SCAN": -0.28, "RPBE": -0.29, "PBEsol": -0.28}, "initial-state_part_in_r²SCAN_eV": -0.34, "final-state_part_in_r²SCAN_eV": 0.06}], "in_r²SCAN": {"bader_charge_without_and_with_the_hole_e": [0.04, -0.08], "correction_for_the_hole's_images_already_included_eV": -0.01}}, {"line": "Rh 3d5/2", "atom": "Rh5", "which_is": "surface Rh bonded to 9 Rh, and to Ti of the species", "atoms_like_it_with_itself": 2, "bond_lengths_ang": {"Rh": "2.63 to 2.79", "species Ti": [2.28]}, "height_over_the_clean_face's_outermost_heavy_atom_ang": 0.0, "binding_energy_eV": {"r²SCAN": 307.04, "RPBE": 307.02, "PBEsol": 307.0}, "shifts": [{"from": "the substrate's own line", "eV": {"r²SCAN": -0.18, "RPBE": -0.2, "PBEsol": -0.22}, "initial-state_part_in_r²SCAN_eV": -0.48, "final-state_part_in_r²SCAN_eV": 0.3}], "in_r²SCAN": {"bader_charge_without_and_with_the_hole_e": [-0.28, -0.35], "range_of_the_like_atoms'_initial-state_shifts_from_this_one_eV": [0.0, 0.1], "correction_for_the_hole's_images_already_included_eV": 0.0}}, {"line": "Rh 3d5/2", "atom": "Rh6", "which_is": "surface Rh bonded to 9 Rh, and to Cl of the species", "atoms_like_it_with_itself": 6, "bond_lengths_ang": {"Rh": "2.62 to 2.73", "species Cl": [2.44]}, "height_over_the_clean_face's_outermost_heavy_atom_ang": 0.0, "binding_energy_eV": {"r²SCAN": 306.89, "RPBE": 306.89, "PBEsol": 306.9}, "shifts": [{"from": "the substrate's own line", "eV": {"r²SCAN": -0.33, "RPBE": -0.33, "PBEsol": -0.32}, "initial-state_part_in_r²SCAN_eV": -0.39, "final-state_part_in_r²SCAN_eV": 0.06}], "in_r²SCAN": {"bader_charge_without_and_with_the_hole_e": [0.08, -0.04], "range_of_the_like_atoms'_initial-state_shifts_from_this_one_eV": [-0.03, 0.04], "correction_for_the_hole's_images_already_included_eV": 0.0}}], "agreement_of_the_functionals": {"shifts_whose_sign_they_agree_on": 6, "shifts_whose_sign_they_disagree_on": 0, "their_mean_span": "0.17 eV, or 9% of the shifts' mean size"}, "clean_face's_top_atoms'_binding_energies_in_r²SCAN_eV": ["Rh bonded to 9 Rh, 0.0 Å deep: 306.79", "Rh bonded to 12 Rh, 2.2 Å deep: 307.41"], "structure": {"about": "In Å, with z along the outward normal. The atoms with lines are numbered, and the rest of the species and the slab's nearest atoms follow.", "cell_ang": [[10.714, 0.0, 0.0], [-5.357, 9.279, 0.0], [0.0, 0.0, 20.0]], "atoms": ["Ti1 0.00 0.00 0.00", "Cl2 -0.72 -4.27 0.04", "Cl3 -1.90 1.09 0.78", "Rh4 -2.08 1.19 -1.74", "Rh5 -0.76 -1.16 -1.81", "Rh6 -0.71 3.48 -1.82", "Cl -0.72 5.06 0.04", "Cl 1.90 -1.11 0.76", "Rh 0.65 1.24 -1.80", "Rh -2.07 5.83 -1.82", "Rh -0.72 -5.82 -1.82", "Rh 0.65 5.84 -1.82", "Rh -2.08 -3.44 -1.81", "Rh 0.64 -3.46 -1.82", "Rh 2.00 -1.14 -1.74", "Rh -0.72 1.96 -3.97", "Rh -3.40 3.48 -1.86", "Rh -3.41 -1.13 -1.85", "Rh -4.74 1.17 -1.85", "Rh -2.04 -0.35 -4.01", "Rh -2.05 4.27 -4.01", "Rh 0.63 4.27 -4.01", "Rh 1.97 3.47 -1.85", "Rh -3.38 1.95 -3.99", "Rh -0.70 -2.69 -4.03", "Rh 0.63 -0.37 -4.00"]}, "run_times": ["the ground state of a slab in VASP, in PBEsol and then RPBE and then r²SCAN (69 atoms): 1,456 s on 16 vCPUs (AMD EPYC).", "a core hole of a slab in VASP, in PBEsol and then RPBE and then r²SCAN, 6 runs (69 atoms): 1,538 to 3,403 s each on 16 vCPUs (AMD EPYC, Intel Xeon)."]}